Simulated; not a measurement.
{"material": "Sc₂Pt on AlGaAs₂(001)", "family": "metallic compounds on III–V and II–VI semiconductors", "design": {"semiconductor": "AlGaAs2", "face": "(001)", "contact": "Sc2Pt"}, "name": "Sc₂Pt on AlGaAs₂(001)", "semiconductor": "AlGaAs2", "semiconductor_face": "(001)", "contact": "Sc2Pt", "contact_structure": "relaxed from COD 2106085", "contact_space_group": "Pnma", "spin": "none, so any magnetic order is left out", "terminating_element": null, "segregated_element": null, "method": "Periodic cells of alternating semiconductor and contact, each with two interfaces and its own orientation of the contact, which takes the strain. The learned potential PET-MAD chose each cell's endings and arrangement. Our DFT code then relaxed all but the semiconductor's middle in r²SCAN (PAW, 480 eV). A barrier joins r²SCAN's Fermi level to the bulk's HSE06 band edges through the electrostatic potential in that middle, with spin–orbit coupling in the valence edge. It and the interface energy are means of the cell's two interfaces. The interface energy is against the bulk semiconductor and the strained contact, whose strain energy is the learned potential's, at the chemical potentials given, which are in the middle of any range that is left free, and against the pure element for any added atoms. That with no reservoir has each cell at the potentials that favour it least, of those that the two crystals allow with the difference between the two mixed elements held as given. A relaxation has settled once its forces are under 0.12 eV/Å and the next step promises under 0.03 eV, or once they are under 0.35 eV/Å and two steps have gained under 0.03 eV.", "check_against_measurements": {"summary": "This method failed its comparison with measurements on such contacts. Against 47 published barriers of cleanly laid contacts on III–V crystals, nearly all pure metals and two on an antimony-covered face, it was 0.30 eV off (root mean square), and 0.19 eV too low on average. The difference between two contacts on one crystal was 0.22 eV off, which is worse than the 0.17 eV of predicting none, though the difference between two semiconductors under one metal did beat that. These compounds, the ordered alloys and interface energies are unchecked. So these values are this method's, and aren't known to be a real contact's.", "properties": {}}, "notes": ["arsenic's chemical potential is against its layers as r²SCAN relaxed them, which lie much further apart than in grey arsenic", "every interface is clean and at 0 K; the search lets the outer 3 to 4 Å of each crystal mix, which for a reactive metal can take up most or all of the contact, as that may be only 11 Å thick", "the search is short and can miss the lowest arrangement, and the barriers have no image lowering or band bending", "the k-mesh is shifted to leave out the zone's centre, so states at a band's very edge aren't sampled; a negative barrier means that the Fermi level lies in the band, and its size is rough", "VASP supplied the band edges' small steps from the k-mesh to the true extrema, and the spin–orbit shift", "the two mixed elements' chemical potentials differ as the energies of formation of AlAs and GaAs do, or as nearly as the contact allows", "AlGaAs₂ is an ordered crystal, which stands for the alloy with equal parts", "a parent compound's calculated gap is 0.2 to 0.4 eV too narrow, so this crystal's is probably narrower than the real alloy's"], "caution": "Some of these results are doubtful; see the notes after them.", "electron_barrier_eV": 0.62, "hole_barrier_eV": 1.12, "hse06_band_gap_eV": 1.74, "interface_energy_J_per_m2": -0.25, "interface_energy_with_no_reservoir_J_per_m2": 0.38, "values_are": "means over the cells", "cells_without_a_result": 0, "barrier_standard_error_eV": 0.18, "barrier_standard_error_is": "from these cells' scatter", "chemical_potentials_against_the_elements_eV": {"Al": -0.79, "Ga": -0.45, "As": -0.45, "Sc": -0.81, "Pt": -1.61}, "cells": [{"contact_face": "(110)", "contact_strains_percent": [0.5, -2.3], "area_angstrom2": 64.5, "formula": "Al14As36Ga16Pt11Sc24", "electron_barrier_eV": 0.81, "hole_barrier_eV": 0.93, "interface_energy_J_per_m2": -0.23, "rough_electron_barriers_at_the_semiconductors_upper_and_lower_faces_from_the_field_in_its_middle_eV": [0.58, 1.03], "k_mesh": [4, 4, 1], "largest_force_eV_per_angstrom": 0.064, "relaxation_settled": true, "thickest_mixed_layer_angstrom": 2.0, "contact_atoms": 35, "contact_atoms_over_3.6_angstrom_from_the_semiconductors": 13, "structure_from_the_learned_potential": {"lattice_angstrom": [[8.029, 0.0, 0.0], [0.0, 8.029, 0.0], [1.166, 1.961, 34.72]], "species": ["Sc", "Sc", "Sc", "Pt", "Pt", "Pt", "Sc", "Sc", "As", "Sc", "Sc", "As", "As", "Al", "Al", "As", "As", "As", "As", "Ga", "Ga", "Ga", "Ga", "As", "As", "As", "As", "Al", "Al", "Al", "Al", "As", "As", "As", "As", "Ga", "Ga", "Ga", "Ga", "As", "As", "As", "As", "Al", "Al", "Al", "Al", "As", "As", "As", "As", "Ga", "Ga", "Ga", "Ga", "As", "As", "As", "As", "Al", "Al", "Al", "Al", "As", "As", "As", "As", "Ga", "Ga", "Ga", "Ga", "As", "As", "As", "Sc", "As", "Sc", "Sc", "Sc", "As", "Sc", "Pt", "Pt", "Sc", "Sc", "Sc", "Pt", "Pt", "Sc", "Sc", "Sc", "Sc", "Pt", "Pt", "Sc", "Sc", "Sc", "Sc", "Pt", "Pt", "Sc"], "cartesian_positions_angstrom": [[0.541, 4.003, -14.095], [5.21, -0.364, -13.996], [4.375, 4.413, -13.698], [2.804, -1.337, -13.326], [6.022, 2.165, -13.187], [2.143, 4.346, -11.874], [-0.032, 6.19, -11.419], [3.759, 2.278, -11.25], [6.137, 0.275, -11.327], [0.304, 2.436, -11.225], [4.279, 6.276, -11.046], [6.044, 4.054, -11.344], [1.918, 0.369, -11.789], [2.003, 5.14, -9.553], [6.049, 2.07, -9.433], [7.9, 6.012, -8.661], [3.82, 2.02, -8.522], [4.089, 5.965, -8.47], [0.243, 2.058, -8.524], [0.045, 7.987, -7.167], [3.98, -0.022, -7.093], [8.014, 4.062, -7.114], [4.029, 3.982, -7.033], [6.042, -0.0, -5.716], [6.041, 4.01, -5.649], [1.994, -0.006, -5.666], [1.991, 4.027, -5.657], [6.022, 6.022, -4.256], [6.022, 2.007, -4.256], [2.007, 6.022, -4.256], [2.007, 2.007, -4.256], [0.0, 6.022, -2.844], [0.0, 2.007, -2.844], [4.015, 6.022, -2.844], [4.015, 2.007, -2.844], [0.0, 0.0, -1.422], [0.0, 4.015, -1.422], [4.015, 0.0, -1.422], [4.015, 4.015, -1.422], [6.022, 0.0, 0.0], [6.022, 4.015, 0.0], [2.007, 0.0, 0.0], [2.007, 4.015, 0.0], [6.022, 6.022, 1.411], [6.022, 2.007, 1.411], [2.007, 6.022, 1.411], [2.007, 2.007, 1.411], [0.0, 6.022, 2.822], [0.0, 2.007, 2.822], [4.015, 6.022, 2.822], [4.015, 2.007, 2.822], [0.0, 0.0, 4.245], [0.0, 4.015, 4.245], [4.015, 0.0, 4.245], [4.015, 4.015, 4.245], [6.037, -0.013, 5.714], [6.023, 3.997, 5.682], [1.996, 0.014, 5.63], [2.005, 4.006, 5.697], [1.959, 6.071, 7.028], [2.008, 1.962, 7.081], [6.06, 2.015, 7.112], [6.034, 5.978, 7.103], [4.029, 2.028, 8.512], [3.965, 6.138, 8.427], [0.015, 5.931, 8.551], [0.027, 1.949, 8.564], [-0.001, 7.927, 9.944], [3.372, 4.136, 9.626], [4.013, 0.044, 9.973], [0.811, 3.944, 9.79], [6.074, 8.119, 11.51], [1.912, 0.15, 11.474], [4.564, 4.67, 11.766], [3.89, 7.127, 12.894], [0.33, 4.15, 12.28], [2.554, 2.764, 12.013], [6.088, 2.574, 12.544], [6.641, 5.922, 13.181], [3.884, 1.751, 14.089], [1.258, 8.314, 14.359], [0.081, 2.585, 14.392], [4.317, 4.352, 14.309], [1.637, 4.877, 14.605], [6.688, 4.082, 15.928], [6.161, 0.965, 15.373], [7.495, 6.637, 15.662], [3.131, 8.514, 16.2], [3.702, 3.143, 16.778], [4.527, 6.269, 16.048], [0.697, 1.792, 17.343], [1.505, 6.544, 17.424], [1.893, 3.974, 18.589], [5.908, 2.17, 17.972], [6.5, 7.525, 18.127], [7.164, 4.405, 18.978], [3.466, 0.482, 18.883], [4.121, 3.629, 20.192], [4.273, 5.799, 18.63], [0.528, 8.127, 19.651], [1.284, 2.45, 20.756]]}, "structure_relaxed_in_r2scan": {"lattice_angstrom": [[8.029, 0.0, 0.0], [0.0, 8.029, 0.0], [1.184, 1.989, 34.694]], "species": ["Sc", "Sc", "Sc", "Pt", "Pt", "Pt", "Sc", "Sc", "As", "Sc", "Sc", "As", "As", "Al", "Al", "As", "As", "As", "As", "Ga", "Ga", "Ga", "Ga", "As", "As", "As", "As", "Al", "Al", "Al", "Al", "As", "As", "As", "As", "Ga", "Ga", "Ga", "Ga", "As", "As", "As", "As", "Al", "Al", "Al", "Al", "As", "As", "As", "As", "Ga", "Ga", "Ga", "Ga", "As", "As", "As", "As", "Al", "Al", "Al", "Al", "As", "As", "As", "As", "Ga", "Ga", "Ga", "Ga", "As", "As", "As", "Sc", "As", "Sc", "Sc", "Sc", "As", "Sc", "Pt", "Pt", "Sc", "Sc", "Sc", "Pt", "Pt", "Sc", "Sc", "Sc", "Sc", "Pt", "Pt", "Sc", "Sc", "Sc", "Sc", "Pt", "Pt", "Sc"], "cartesian_positions_angstrom": [[0.459, 3.98, -14.064], [5.18, -0.354, -13.932], [4.393, 4.407, -13.684], [2.805, -1.371, -13.3], [6.019, 2.18, -13.198], [2.156, 4.345, -11.875], [-0.047, 6.215, -11.499], [3.763, 2.268, -11.28], [6.147, 0.279, -11.313], [0.351, 2.452, -11.228], [4.321, 6.267, -11.032], [6.064, 4.064, -11.324], [1.891, 0.332, -11.759], [1.99, 5.157, -9.563], [6.064, 2.083, -9.442], [7.888, 6.0, -8.662], [3.834, 2.015, -8.525], [4.064, 5.967, -8.456], [0.249, 2.05, -8.515], [0.047, 7.975, -7.185], [3.984, -0.018, -7.098], [8.017, 4.057, -7.125], [4.023, 3.972, -7.044], [6.046, -0.002, -5.714], [6.038, 4.013, -5.653], [1.992, -0.0, -5.663], [1.99, 4.022, -5.653], [6.022, 6.022, -4.256], [6.022, 2.007, -4.256], [2.007, 6.022, -4.256], [2.007, 2.007, -4.256], [0.0, 6.022, -2.844], [0.0, 2.007, -2.844], [4.015, 6.022, -2.844], [4.015, 2.007, -2.844], [0.0, 0.0, -1.422], [0.0, 4.015, -1.422], [4.015, 0.0, -1.422], [4.015, 4.015, -1.422], [6.022, 0.0, 0.0], [6.022, 4.015, 0.0], [2.007, 0.0, 0.0], [2.007, 4.015, 0.0], [6.022, 6.022, 1.411], [6.022, 2.007, 1.411], [2.007, 6.022, 1.411], [2.007, 2.007, 1.411], [0.0, 6.022, 2.822], [0.0, 2.007, 2.822], [4.015, 6.022, 2.822], [4.015, 2.007, 2.822], [0.0, 0.0, 4.245], [0.0, 4.015, 4.245], [4.015, 0.0, 4.245], [4.015, 4.015, 4.245], [6.036, -0.016, 5.701], [6.024, 3.996, 5.678], [1.999, 0.016, 5.624], [2.005, 4.001, 5.683], [1.974, 6.065, 7.028], [2.006, 1.963, 7.09], [6.052, 2.006, 7.121], [6.04, 5.981, 7.112], [4.025, 2.006, 8.513], [3.972, 6.108, 8.432], [0.032, 5.939, 8.543], [0.02, 1.952, 8.561], [0.005, 7.933, 9.962], [3.385, 4.105, 9.671], [4.003, 0.016, 9.973], [0.827, 3.948, 9.801], [6.048, 8.122, 11.451], [1.926, 0.123, 11.479], [4.57, 4.651, 11.797], [3.916, 7.117, 12.935], [0.31, 4.172, 12.254], [2.508, 2.747, 12.113], [6.084, 2.562, 12.56], [6.666, 5.96, 13.166], [3.913, 1.708, 14.084], [1.249, 8.311, 14.368], [0.109, 2.606, 14.361], [4.356, 4.324, 14.336], [1.606, 4.891, 14.6], [6.72, 4.106, 15.93], [6.169, 1.033, 15.396], [7.474, 6.69, 15.628], [3.125, 8.516, 16.218], [3.664, 3.171, 16.797], [4.548, 6.292, 16.049], [0.698, 1.796, 17.344], [1.483, 6.56, 17.398], [1.861, 4.016, 18.59], [5.873, 2.213, 17.978], [6.525, 7.58, 18.131], [7.13, 4.407, 18.955], [3.439, 0.448, 18.892], [4.101, 3.632, 20.191], [4.314, 5.773, 18.611], [0.525, 8.159, 19.712], [1.261, 2.466, 20.737]]}}, {"contact_face": "(101)", "contact_strains_percent": [5.5, -3.3], "area_angstrom2": 96.7, "formula": "Al24As55Ga24Pt21Sc49", "electron_barrier_eV": 0.44, "hole_barrier_eV": 1.3, "interface_energy_J_per_m2": -0.28, "rough_electron_barriers_at_the_semiconductors_upper_and_lower_faces_from_the_field_in_its_middle_eV": [0.49, 0.39], "k_mesh": [4, 4, 1], "largest_force_eV_per_angstrom": 0.055, "relaxation_settled": true, "thickest_mixed_layer_angstrom": 2.9, "contact_atoms": 70, "contact_atoms_over_3.6_angstrom_from_the_semiconductors": 34, "structure_from_the_learned_potential": {"lattice_angstrom": [[4.015, 8.029, 0.0], [-8.029, 8.029, 0.0], [2.646, -4.708, 39.026]], "species": ["Pt", "Pt", "Sc", "Sc", "Sc", "Sc", "Pt", "Sc", "Pt", "As", "Sc", "Sc", "Sc", "Sc", "Sc", "As", "Pt", "Sc", "Sc", "As", "As", "As", "As", "Al", "Al", "Al", "Al", "Al", "Al", "As", "As", "As", "As", "As", "As", "Ga", "Ga", "Ga", "Ga", "Ga", "Ga", "As", "As", "As", "As", "As", "As", "Al", "Al", "Al", "Al", "Al", "Al", "As", "As", "As", "As", "As", "As", "Ga", "Ga", "Ga", "Ga", "Ga", "Ga", "As", "As", "As", "As", "As", "As", "Al", "Al", "Al", "Al", "Al", "Al", "As", "As", "As", "As", "As", "As", "Ga", "Ga", "Ga", "Ga", "Ga", "Ga", "As", "As", "As", "As", "As", "As", "Al", "Al", "Al", "Al", "Al", "Al", "As", "As", "As", "As", "As", "As", "Ga", "Ga", "Ga", "Ga", "Ga", "Ga", "Sc", "As", "Sc", "As", "Sc", "As", "As", "Sc", "Sc", "Sc", "As", "As", "Sc", "Pt", "As", "Pt", "Sc", "Sc", "Sc", "Sc", "Pt", "Pt", "Pt", "Pt", "Sc", "Sc", "Sc", "Sc", "Sc", "Sc", "Pt", "Pt", "Sc", "Sc", "Sc", "Sc", "Pt", "Pt", "Sc", "Sc", "Sc", "Sc", "Sc", "Sc", "Pt", "Pt", "Pt", "Pt", "Sc", "Sc", "Sc", "Sc", "Sc", "Sc", "Pt", "Pt", "Sc", "Sc", "Sc", "Sc"], "cartesian_positions_angstrom": [[-0.77, 1.721, -15.194], [0.481, 5.431, -15.157], [1.527, 2.936, -14.781], [2.528, 7.117, -14.62], [-6.28, 7.617, -14.45], [-3.494, 12.381, -14.422], [-3.468, 7.182, -14.622], [-1.856, 4.173, -14.332], [-1.16, 11.002, -14.18], [1.198, 9.42, -13.718], [-0.882, 7.749, -13.807], [-3.862, 9.32, -12.774], [0.655, 5.295, -12.416], [-0.238, 1.669, -12.376], [-4.013, 5.915, -12.387], [-5.635, 11.377, -12.112], [1.85, 7.785, -11.832], [-4.137, 14.04, -11.782], [0.079, 10.46, -11.652], [-2.074, 12.101, -11.581], [-6.046, 7.868, -11.574], [-1.824, 4.206, -11.567], [-1.931, 8.104, -11.31], [-5.926, 9.905, -10.105], [-1.896, 6.074, -9.919], [-5.942, 5.998, -9.877], [-2.142, 10.097, -9.86], [2.05, 9.366, -9.857], [1.872, 6.578, -9.766], [0.065, 2.002, -8.653], [-4.041, 14.038, -8.595], [0.01, 10.089, -8.588], [-3.936, 6.024, -8.522], [-4.099, 10.044, -8.482], [-0.012, 6.005, -8.411], [-7.989, 8.051, -7.149], [-0.013, 8.073, -7.077], [-3.997, 4.014, -7.094], [0.0, 3.95, -7.091], [-4.045, 12.071, -7.086], [-4.017, 8.028, -7.062], [-2.009, 12.046, -5.705], [-6.025, 8.022, -5.681], [1.996, 4.009, -5.677], [2.034, 8.045, -5.714], [-2.001, 4.001, -5.684], [-2.01, 8.041, -5.67], [-2.007, 10.037, -4.256], [-6.022, 6.022, -4.256], [-6.022, 10.037, -4.256], [2.007, 6.022, -4.256], [2.007, 10.037, -4.256], [-2.007, 6.022, -4.256], [0.0, 10.037, -2.844], [-4.015, 6.022, -2.844], [-4.015, 10.037, -2.844], [-4.015, 14.051, -2.844], [0.0, 2.007, -2.844], [0.0, 6.022, -2.844], [0.0, 12.044, -1.422], [-4.015, 8.029, -1.422], [-4.015, 12.044, -1.422], [0.0, 0.0, -1.422], [0.0, 4.015, -1.422], [0.0, 8.029, -1.422], [-2.007, 12.044, 0.0], [-6.022, 8.029, 0.0], [2.007, 4.015, 0.0], [2.007, 8.029, 0.0], [-2.007, 4.015, 0.0], [-2.007, 8.029, 0.0], [-2.007, 10.037, 1.411], [-6.022, 6.022, 1.411], [-6.022, 10.037, 1.411], [2.007, 6.022, 1.411], [2.007, 10.037, 1.411], [-2.007, 6.022, 1.411], [0.0, 10.037, 2.822], [-4.015, 6.022, 2.822], [-4.015, 10.037, 2.822], [-4.015, 14.051, 2.822], [0.0, 2.007, 2.822], [0.0, 6.022, 2.822], [0.0, 12.044, 4.245], [-4.015, 8.029, 4.245], [-4.015, 12.044, 4.245], [0.0, 0.0, 4.245], [0.0, 4.015, 4.245], [0.0, 8.029, 4.245], [-1.998, 12.026, 5.67], [-5.996, 7.989, 5.705], [2.01, 4.041, 5.625], [1.998, 8.027, 5.693], [-2.024, 4.039, 5.728], [-2.017, 8.023, 5.707], [-5.989, 10.083, 6.982], [-2.034, 10.041, 7.077], [1.964, 6.001, 7.063], [-1.991, 1.997, 7.099], [-5.977, 5.949, 7.11], [-2.008, 6.056, 7.166], [-4.029, 13.934, 8.44], [-0.026, 10.028, 8.52], [0.092, 2.008, 8.431], [-4.073, 10.094, 8.546], [0.014, 5.903, 8.561], [-4.02, 6.016, 8.7], [-7.586, 7.917, 9.63], [-4.896, 8.134, 9.78], [-0.036, 7.951, 9.921], [-0.53, 3.882, 10.008], [-3.405, 3.921, 10.031], [-4.178, 12.089, 10.062], [-1.478, 9.961, 11.178], [2.688, 8.363, 11.453], [-6.707, 9.806, 11.437], [1.932, 4.385, 11.734], [-4.171, 6.099, 11.817], [-2.366, 12.368, 11.777], [-3.848, 8.91, 11.941], [0.565, 6.72, 12.249], [-2.097, 2.847, 12.152], [-3.894, 14.387, 12.587], [-2.005, 5.378, 13.306], [-0.179, 9.369, 13.417], [-4.415, 11.119, 13.741], [-7.132, 9.028, 13.843], [-5.625, 6.819, 14.14], [2.292, 5.518, 14.314], [0.252, 3.692, 14.354], [-2.845, 8.043, 14.307], [-1.107, 11.959, 14.265], [2.413, 8.352, 14.511], [-0.309, 6.945, 14.781], [-2.538, 3.025, 14.864], [-4.553, 6.401, 16.358], [-2.704, 10.454, 15.903], [-3.56, 13.725, 15.857], [-5.962, 9.08, 16.146], [-0.163, 9.22, 16.304], [-2.014, 5.342, 16.281], [1.312, 6.291, 16.765], [-1.028, 2.359, 16.909], [3.588, 7.833, 17.321], [1.319, 3.637, 16.981], [-2.98, 8.206, 17.537], [-0.95, 12.063, 17.491], [-6.095, 6.934, 18.462], [-4.18, 11.131, 17.956], [-0.623, 7.245, 18.629], [-2.692, 3.201, 18.825], [1.792, 8.602, 19.192], [-0.209, 4.609, 19.068], [3.016, 5.767, 19.564], [1.025, 1.796, 19.349], [-1.179, 9.791, 19.638], [-3.162, 5.829, 19.538], [-4.51, 8.813, 19.635], [-2.516, 12.639, 19.672], [3.521, 7.877, 21.215], [1.454, 4.034, 21.131], [-0.02, 6.956, 21.211], [-1.91, 2.945, 21.338], [-4.061, 10.959, 21.19], [-6.044, 6.835, 21.593], [-2.998, 8.162, 21.879], [-0.832, 12.072, 21.786], [-0.549, 9.442, 22.343], [-2.433, 5.565, 22.074], [-6.994, 9.766, 22.454], [-4.974, 13.574, 22.781], [1.944, 8.475, 23.238], [-0.145, 4.753, 23.255]]}, "structure_relaxed_in_r2scan": {"lattice_angstrom": [[4.015, 8.029, 0.0], [-8.029, 8.029, 0.0], [2.677, -4.702, 38.989]], "species": ["Pt", "Pt", "Sc", "Sc", "Sc", "Sc", "Pt", "Sc", "Pt", "As", "Sc", "Sc", "Sc", "Sc", "Sc", "As", "Pt", "Sc", "Sc", "As", "As", "As", "As", "Al", "Al", "Al", "Al", "Al", "Al", "As", "As", "As", "As", "As", "As", "Ga", "Ga", "Ga", "Ga", "Ga", "Ga", "As", "As", "As", "As", "As", "As", "Al", "Al", "Al", "Al", "Al", "Al", "As", "As", "As", "As", "As", "As", "Ga", "Ga", "Ga", "Ga", "Ga", "Ga", "As", "As", "As", "As", "As", "As", "Al", "Al", "Al", "Al", "Al", "Al", "As", "As", "As", "As", "As", "As", "Ga", "Ga", "Ga", "Ga", "Ga", "Ga", "As", "As", "As", "As", "As", "As", "Al", "Al", "Al", "Al", "Al", "Al", "As", "As", "As", "As", "As", "As", "Ga", "Ga", "Ga", "Ga", "Ga", "Ga", "Sc", "As", "Sc", "As", "Sc", "As", "As", "Sc", "Sc", "Sc", "As", "As", "Sc", "Pt", "As", "Pt", "Sc", "Sc", "Sc", "Sc", "Pt", "Pt", "Pt", "Pt", "Sc", "Sc", "Sc", "Sc", "Sc", "Sc", "Pt", "Pt", "Sc", "Sc", "Sc", "Sc", "Pt", "Pt", "Sc", "Sc", "Sc", "Sc", "Sc", "Sc", "Pt", "Pt", "Pt", "Pt", "Sc", "Sc", "Sc", "Sc", "Sc", "Sc", "Pt", "Pt", "Sc", "Sc", "Sc", "Sc"], "cartesian_positions_angstrom": [[-0.784, 1.772, -15.121], [0.467, 5.447, -15.175], [1.498, 2.947, -14.762], [2.524, 7.136, -14.66], [-6.239, 7.674, -14.435], [-3.456, 12.391, -14.389], [-3.494, 7.186, -14.617], [-1.884, 4.223, -14.347], [-1.162, 10.985, -14.154], [1.206, 9.413, -13.655], [-0.917, 7.738, -13.762], [-3.8, 9.303, -12.766], [0.718, 5.267, -12.48], [-0.289, 1.787, -12.266], [-4.063, 5.904, -12.418], [-5.587, 11.351, -12.096], [1.879, 7.696, -11.858], [-4.146, 13.994, -11.714], [0.142, 10.477, -11.603], [-2.067, 12.074, -11.545], [-6.05, 7.853, -11.559], [-1.796, 4.316, -11.621], [-1.911, 8.159, -11.236], [-5.913, 9.891, -10.096], [-1.891, 6.097, -9.916], [-5.924, 5.968, -9.852], [-2.148, 10.146, -9.818], [2.043, 9.256, -9.816], [1.86, 6.616, -9.698], [0.068, 1.994, -8.662], [-4.027, 14.021, -8.579], [0.01, 10.077, -8.568], [-3.926, 6.033, -8.5], [-4.109, 10.043, -8.452], [-0.039, 5.987, -8.379], [-7.989, 8.045, -7.172], [-0.023, 8.065, -7.08], [-3.988, 4.012, -7.095], [-0.007, 3.928, -7.099], [-4.046, 12.064, -7.075], [-4.019, 8.025, -7.047], [-2.006, 12.046, -5.689], [-6.031, 8.022, -5.663], [1.987, 4.01, -5.663], [2.034, 8.043, -5.712], [-2.0, 4.0, -5.665], [-2.017, 8.041, -5.645], [-2.007, 10.037, -4.256], [-6.022, 6.022, -4.256], [-6.022, 10.037, -4.256], [2.007, 6.022, -4.256], [2.007, 10.037, -4.256], [-2.007, 6.022, -4.256], [0.0, 10.037, -2.844], [-4.015, 6.022, -2.844], [-4.015, 10.037, -2.844], [-4.015, 14.051, -2.844], [0.0, 2.007, -2.844], [0.0, 6.022, -2.844], [0.0, 12.044, -1.422], [-4.015, 8.029, -1.422], [-4.015, 12.044, -1.422], [0.0, 0.0, -1.422], [0.0, 4.015, -1.422], [0.0, 8.029, -1.422], [-2.007, 12.044, 0.0], [-6.022, 8.029, 0.0], [2.007, 4.015, 0.0], [2.007, 8.029, 0.0], [-2.007, 4.015, 0.0], [-2.007, 8.029, 0.0], [-2.007, 10.037, 1.411], [-6.022, 6.022, 1.411], [-6.022, 10.037, 1.411], [2.007, 6.022, 1.411], [2.007, 10.037, 1.411], [-2.007, 6.022, 1.411], [0.0, 10.037, 2.822], [-4.015, 6.022, 2.822], [-4.015, 10.037, 2.822], [-4.015, 14.051, 2.822], [0.0, 2.007, 2.822], [0.0, 6.022, 2.822], [0.0, 12.044, 4.245], [-4.015, 8.029, 4.245], [-4.015, 12.044, 4.245], [0.0, 0.0, 4.245], [0.0, 4.015, 4.245], [0.0, 8.029, 4.245], [-2.0, 12.023, 5.658], [-6.004, 8.001, 5.688], [2.009, 4.058, 5.607], [1.994, 8.022, 5.678], [-2.024, 4.047, 5.707], [-2.016, 8.008, 5.688], [-6.02, 10.099, 6.978], [-2.045, 10.024, 7.077], [1.964, 6.002, 7.088], [-2.013, 2.003, 7.087], [-5.968, 5.958, 7.111], [-2.005, 6.052, 7.194], [-4.01, 13.95, 8.43], [-0.037, 10.025, 8.496], [0.051, 2.023, 8.401], [-4.088, 10.131, 8.494], [0.02, 5.888, 8.573], [-4.028, 6.054, 8.676], [-7.578, 7.941, 9.631], [-4.901, 8.206, 9.804], [0.12, 7.96, 9.909], [-0.626, 3.882, 10.002], [-3.363, 3.951, 9.929], [-4.118, 12.1, 10.059], [-1.425, 9.971, 11.131], [2.605, 8.371, 11.372], [-6.9, 9.959, 11.409], [2.044, 4.456, 11.707], [-4.169, 6.114, 11.762], [-2.324, 12.378, 11.783], [-3.772, 8.904, 11.906], [0.514, 6.698, 12.271], [-2.148, 2.846, 12.125], [-3.89, 14.424, 12.547], [-2.008, 5.373, 13.256], [-0.208, 9.369, 13.4], [-4.438, 11.157, 13.683], [-7.09, 9.06, 13.768], [-5.616, 6.846, 14.075], [2.259, 5.574, 14.296], [0.227, 3.698, 14.314], [-2.903, 8.044, 14.325], [-1.126, 12.025, 14.296], [2.439, 8.375, 14.424], [-0.377, 6.96, 14.839], [-2.55, 3.014, 14.836], [-4.568, 6.392, 16.301], [-2.726, 10.467, 15.847], [-3.576, 13.74, 15.814], [-5.954, 9.114, 16.098], [-0.162, 9.254, 16.262], [-2.048, 5.311, 16.273], [1.294, 6.276, 16.747], [-1.022, 2.338, 16.875], [3.618, 7.821, 17.314], [1.328, 3.595, 16.936], [-2.928, 8.186, 17.495], [-0.971, 12.045, 17.465], [-6.048, 6.895, 18.405], [-4.158, 11.091, 17.912], [-0.613, 7.21, 18.609], [-2.694, 3.176, 18.775], [1.796, 8.576, 19.139], [-0.215, 4.534, 19.015], [3.077, 5.757, 19.562], [1.043, 1.714, 19.32], [-1.135, 9.779, 19.655], [-3.146, 5.793, 19.544], [-4.46, 8.742, 19.623], [-2.464, 12.602, 19.677], [3.55, 7.884, 21.186], [1.482, 4.058, 21.078], [-0.032, 6.917, 21.149], [-1.93, 2.932, 21.307], [-4.07, 10.921, 21.114], [-5.991, 6.892, 21.566], [-2.932, 8.13, 21.899], [-0.849, 12.1, 21.831], [-0.508, 9.431, 22.368], [-2.421, 5.527, 22.076], [-7.001, 9.802, 22.418], [-4.895, 13.575, 22.775], [1.964, 8.451, 23.194], [-0.091, 4.751, 23.226]]}}], "notes_on_the_results": {"notes": ["in cells 1 and 2 the two interfaces together are rich in the semiconductor's anions, as the search could choose among a face's endings and add atoms; a real contact with fewer to draw on could have another barrier", "in all of its cells the two crystals have mixed, so the interface isn't abrupt: the barrier there is that of the mixed layer found, and not of the contact's own crystal and face, and the interface energy includes the heat of that reaction, as far as this thin cell and short search let it go", "the search could add or remove atoms at the chemical potentials given, as if from a reservoir, and the interface energy includes what that gained; had the two crystals been their only source, with pure elements left over or the alloy's proportions shifted, the same cells would give 0.38 J/m², or less if those elements reacted in turn", "along (001) this ordered alloy is a stack of pure planes, and the search tried only three of each face's four endings, so which parent compound's layer meets the contact, and a surplus of up to a plane, may come from that limit or from only a slight preference"]}, "run_times": ["structure search with the learned potential PET-MAD, 2 runs (101 to 173 atoms): 538 to 806 s each on 16 vCPUs (AMD EPYC).", "r²SCAN relaxation in our DFT code, 2 runs (101 to 173 atoms): 60 to 496 s each on 16 vCPUs (AMD EPYC, Intel Xeon).", "r²SCAN single point in our DFT code (101 atoms): 353 s on 16 vCPUs (AMD EPYC).", "r²SCAN single point in our DFT code (173 atoms): 191 s on 60 vCPUs (AMD EPYC)."]}